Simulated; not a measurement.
{"formula": "Rb5Fe3O6", "space_group": "I-42d", "property": "orbital make-up of the electronic states", "method": {"name": "r²SCAN+U (U = 2.5 eV on Fe), with Löwdin's projections of the states", "program": "our DFT code", "known_error": "In our tests on eleven compounds of Cr to Ni, VASP's U, which acts on other orbitals than our DFT code's, gave the d states 1 to 9 points more of the valence edge, in one made the lowest empty state another band's, and moved the d states' centre up by up to 0.4 eV and the anion's p down by up to 0.6 in the five where those were compared, while another choice of orbitals often changes a share by 10 to 60% of itself."}, "notes": ["Our DFT code projects the states on free atoms' orbitals, made orthogonal by Löwdin's method, and our own script averages over energy, so counts and shares are approximate.", "A shell's centre is the mean energy of the middle 80% of its filled states, over all its element's atoms, and its marks are the means around their 10% and 90% points. Its count includes its share of the bonds, so a formally empty shell has one too.", "What a shell has below the lowest energy that is counted, as in the 2s bands of N, O and F, is left out, so its count can be short.", "Energies are from the valence-band top, and states are counted down to −12 eV, or −17 for Rb 4p. A shell may have gaps between its marks, so its centre is a mean and needn't be a level. Weight in a distant band can pull a mark far out, and the centre too.", "The U lowers the filled states of the shell that it acts on and raises the empty ones, so these figures depend on its size.", "The shares of the highest filled and the lowest empty state are means over any states that are degenerate with them. Those within 0.3 eV can differ, since a flatter band nearby can outweigh that state.", "These states are calculated without spin–orbit coupling, which would split Rb 4p.", "The remaining notes are on the crystal's structure and ground state.", "In our tests on oxides, the gap in r²SCAN with a U missed measured ones by 0.5 eV on average, and was about as often too wide as too narrow.", "r²SCAN+U can choose the wrong magnetic order, or give one to a crystal that really has none."], "caution": "Some of these results are doubtful; see the notes after them.", "structure": {"cell": {"a": 8.668, "c": 14.775}, "sites": [["Rb", "4a", 0, 0, 0], ["Rb", "8c", 0, 0, 0.2446], ["Rb", "8d", 0.2856, 0.25, 0.125], ["Fe", "4b", 0, 0, 0.5], ["Fe", "8d", 0.7591, 0.25, 0.125], ["O", "8d", 0.971, 0.25, 0.125], ["O", "16e", 0.0777, 0.1581, 0.4253]], "relaxed_in": "r²SCAN+U (U = 2.5 eV on Fe)", "starting_structure": "a calculated one from the Materials Project"}, "values": {"filled_shells": {"Rb 4p": {"electrons_per_atom": 6.0, "centre_eV": -10.83, "lower_mark_eV": -11.4, "upper_mark_eV": -10.4}, "Fe 3d": {"electrons_per_atom": 6.0, "centre_eV": -3.66, "lower_mark_eV": -6.3, "upper_mark_eV": -0.3}, "O 2p": {"electrons_per_atom": 5.3, "centre_eV": -2.28, "lower_mark_eV": -5.0, "upper_mark_eV": -0.6}}, "shares_within_0.3_eV_of_the_valence_band_top_percent": {"Fe 3d": 48, "O 2p": 39, "the rest": 13}, "shares_within_0.3_eV_of_the_conduction_band_bottom_percent": {"Fe 3d": 33, "O 2p": 5, "the rest": 62}, "shares_of_the_highest_filled_state_percent": {"Fe 3d": 76, "O 2p": 3, "the rest": 21}, "shares_of_the_lowest_empty_state_percent": {"Fe 3d": 6, "O 2p": 2, "the rest": 92}, "other_spins_edge_below_the_valence_band_top_eV": 0.03, "other_spins_edge_above_the_conduction_band_bottom_eV": 0.45, "top_and_bottom_have_opposite_spins": true}, "ground_state": {"method": "r²SCAN+U", "program": "our DFT code", "energy_above_hull_meV_per_atom": 3, "magnetic_order": "ferrimagnetic"}, "notes_on_the_results": {"notes": ["The highest energy at which Rb 4p holds most of the states is −10.17 eV, and the next band begins 3.65 eV above that.", "The rest of the states lies in shells that aren't named, such as most elements' outer s, or in no orbital, as between the atoms. At the conduction-band bottom it is so large that the named shells are a poor description. Most metals' empty p shells aren't projected on, so their neighbours' counts and shares take in part of that weight.", "The remaining notes are on the crystal's structure and ground state.", "The lowest calculated mixture of competing phases rests on the fitted energy of Fe, with which that metal's compounds are usually off by 0.1 eV for each of its atoms, and seldom by over 0.3. Alloys and other metal-rich compounds of Fe are left out in r²SCAN+U, and one of them might lower the mixture.", "The electrons with a U may settle in several states, and this is the lowest that a search found in this cell."]}, "run_times": {"this_property": ["Our DFT code, r²SCAN+U single point with density of states (28 atoms, 4×4×4 k-mesh, 8×8×8 k-mesh for the density of states, spin-polarised): 3.5 min on 16 vCPUs (AMD EPYC)."]}}